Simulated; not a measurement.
{"formula": "Ti4CrRh3", "space_group": "P4/mmm", "property": "magnetic ground state among collinear orders", "method": {"name": "r²SCAN", "program": "dft", "known_error": "On metals of V to Ni other than oxides and halides in our tests, it told rightly whether a magnet has a net moment or is an antiferromagnet in 82 of 96, made strong magnets' net moments 14% too large on average, and gave moments to 13 of 22 that have no magnetic order. Its competing phases and elements may have used any of our builds. Put on one zero, their energies agreed within 0.13 meV per atom in nine of ten, but about one magnetic run in fifty ended in another state."}, "notes": ["The moments are spins alone, and a site's is that within a sphere whose radius is about 0.4 of its atom's shortest bond.", "A label such as Ti1 counts that element's sites, in the structure's order.", "Moments that are too large can reverse the polarisation's sign, as they do in iron.", "r²SCAN puts the magnetic metals Cr, Fe and Co too low in energy beside many of their compounds, so one that has been made can seem unstable, most of all where that element is among its competing phases.", "In our tests r²SCAN made most magnetic metals' net moments too large, a few by over half. A weak moment can be several times too large, and even a large one may not be real."], "caution": "Some of these results are doubtful; see the notes after them.", "values": {"magnetic_order": "ferromagnetic", "kind_of_order_is_decided_in_this_method": false, "net_moment_μB_per_formula_unit": 0.46, "magnetisation_T": 0.046, "site_moments_μB": {"Ti1": -0.32, "Cr": 1.23}, "spin_polarisation_at_fermi_level_percent": -19, "list_of_orders": [{"order": "parallel spins", "energy_meV_per_magnetic_atom": 0}, {"order": "spins opposed in none of the Cr–Cr pairs at 3.09 Å, none at 4.36 Å and all at 12.20 Å", "energy_meV_per_magnetic_atom": 2.5}, {"order": "spins opposed in 1/4 of the Cr–Cr pairs at 3.09 Å, half at 4.36 Å and none at 12.20 Å (0.8 μB on Cr)", "energy_meV_per_magnetic_atom": 51}, {"order": "spins opposed in half of the Cr–Cr pairs at 3.09 Å, all at 4.36 Å and none at 12.20 Å (0.6 μB on Cr)", "energy_meV_per_magnetic_atom": 67}]}, "structure": {"cell": {"a": 3.085, "c": 12.2}, "sites": [["Ti", "2g", 0, 0, 0.1186], ["Ti", "2g", 0, 0, 0.3737], ["Cr", "1c", 0.5, 0.5, 0], ["Rh", "1d", 0.5, 0.5, 0.5], ["Rh", "2h", 0.5, 0.5, 0.2525]], "relaxed_in": "r²SCAN", "starting_structure": "a guess, made by putting other elements into a known structure and scaling its cell"}, "ground_state": {"method": "r²SCAN", "program": "dft", "energy_above_hull_meV_per_atom": 32}, "notes_on_the_results": {"notes": ["By their coarse meshes of k-points, the list's energies can be several meV off.", "The polarisation is averaged over about 0.1 eV, and is negative since it favours the minority spin.", "The magnetic order is undecided, since the lowest states are too close to rank with confidence. One of them has opposed spins and no net moment, and the values are for another. The opposed moments on Ti are too small to count in the order's name, and over 0.5 μB they would make it ferrimagnetic.", "This is the lowest state found from 14 collinear starts. The list's distances and energies, per Cr, are from rougher runs with fewer k-points, on the structure relaxed from parallel spins. With the two compared states relaxed and with the full k-points, the best other state lies 1.7 meV per Cr higher. The list leaves out further states, from +67 up."]}}